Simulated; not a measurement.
{"formula": "GaAsO4", "space_group": "P3_121", "property": "electronic permittivity and Born charges", "method": {"name": "HSE06 perturbation theory, with the ions held, on the structure from r²SCAN", "program": "dft", "known_error": "In our tests of HSE06 on 19 crystals without moments, the electronic permittivity was typically 2% from the measured one, and at worst 35% too low."}, "notes": ["Those differ slightly, which adds to the error of any difference between the runs, and can by itself fail a check.", "The indices and the reflectance, at normal incidence, hold well below the gap and above the vibrations, and the polarisability is by Clausius and Mossotti's relation. A single permittivity is a mean over directions, and the single index and the reflectance follow from the mean electronic permittivity. The principal indices are listed lowest first, and the birefringence is their spread.", "Tensors have x along a and y in the plane of a and b, and a Born tensor is that of the atom at its site's listed position, with a row for each direction of the field. An element's sites are numbered in the structure's order.", "The structure's stability wasn't tested in HSE06.", "The remaining notes are on the crystal's structure and ground state.", "The gap in r²SCAN is typically 20 to 30% too narrow, by our tests."], "caution": "Some of these results are doubtful; see the notes after them.", "values": {"electronic_permittivity": 2.8, "refractive_index": 1.67, "principal_refractive_indices": [1.663, 1.663, 1.69], "birefringence": 0.027, "reflectance_below_the_gap": 0.063, "electronic_polarisability_Å3_per_formula_unit": 7.38, "electronic_permittivity_tensor": [[2.77, 0, 0], [0, 2.77, 0], [0, 0, 2.86]], "born_charges_e": [{"site": "Ga", "mean": 3.04, "tensor": [[2.67, 0, 0], [0, 3.29, -0.58], [0, 0.45, 3.17]]}, {"site": "As", "mean": 3.6, "tensor": [[3.28, 0, 0], [0, 3.78, -0.65], [0, 0.48, 3.74]]}, {"site": "O1", "mean": -1.66, "tensor": [[-1.24, -0.44, -0.28], [-0.34, -1.95, -0.72], [-0.14, -0.74, -1.79]]}, {"site": "O2", "mean": -1.66, "tensor": [[-1.31, -0.52, -0.31], [-0.48, -2.02, -0.62], [-0.21, -0.69, -1.66]]}]}, "structure": {"cell": {"a": 4.999, "c": 11.439}, "sites": [["Ga", "3a", 0.451, 0, "1/3"], ["As", "3b", 0.4491, 0, "5/6"], ["O", "6c", 0.0801, 0.6825, 0.2836], ["O", "6c", 0.1014, 0.7044, 0.7949]], "relaxed_in": "r²SCAN", "starting_structure": "a measured one from the Crystallography Open Database"}, "ground_state": {"method": "r²SCAN", "program": "dft", "energy_above_hull_meV_per_atom": 0, "magnetic_order": "none"}, "notes_on_the_results": {"notes": ["The field's k-mesh was a little too coarse. So HSE06's response is corrected by two thirds of the change that r²SCAN shows from that mesh to a converged one, since HSE06's electronic permittivity changed by about that share in our tests. Uncorrected, the mean electronic permittivity is 2.78."]}, "run_times": {"this_property": ["HSE06 single point (18 atoms, 9 k-points): 12 s on 16 vCPUs (AMD EPYC).", "HSE06 DFPT permittivity and Born charges with their ground state (18 atoms, 9 k-points): 3.1 min on 16 vCPUs (AMD EPYC).", "r²SCAN DFPT permittivity and Born charges with their ground state (18 atoms, 9 k-points): 46 s on 4 vCPUs (AMD EPYC).", "r²SCAN DFPT permittivity and Born charges with their ground state (18 atoms, 50 k-points, 50-point k-mesh for the density and further k-points of its own for the field's response): 12 s on 16 vCPUs (AMD EPYC).", "Together these used 59 vCPU-minutes."]}}